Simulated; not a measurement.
{"formula": "CrV2O6", "space_group": "P-1", "property": "orbital make-up of the electronic states", "method": {"name": "r²SCAN+U (U = 1 eV on Cr and 1 eV on V), with Löwdin's projections of the states", "program": "our DFT code", "known_error": "In our tests on eleven compounds of Cr to Ni, VASP's U, which acts on other orbitals than our DFT code's, gave the d states 1 to 9 points more of the valence edge, in one made the lowest empty state another band's, and moved the d states' centre up by up to 0.4 eV and the anion's p down by up to 0.6 in the five where those were compared, while another choice of orbitals often changes a share by 10 to 60% of itself."}, "notes": ["Our DFT code projects the states on free atoms' orbitals, made orthogonal by Löwdin's method, and our own script averages over energy, so counts and shares are approximate.", "A shell's centre is the mean energy of the middle 80% of its filled states, over all its element's atoms, and its marks are the means around their 10% and 90% points. Its count includes its share of the bonds, so a formally empty shell has one too.", "What a shell has below the lowest energy that is counted, as in the 2s bands of N, O and F, is left out, so its count can be short.", "Energies are from the valence-band top, and states are counted down to −12 eV. A shell may have gaps between its marks, so its centre is a mean and needn't be a level. Weight in a distant band can pull a mark far out, and the centre too.", "The U lowers the filled states of the shell that it acts on and raises the empty ones, so these figures depend on its size.", "The shares of the highest filled and the lowest empty state are means over any states that are degenerate with them. Those within 0.3 eV can differ, since a flatter band nearby can outweigh that state.", "The rest of the states lies in shells that aren't named, such as most elements' outer s, or in no orbital, as between the atoms. Most metals' empty p shells aren't projected on, so their neighbours' counts and shares take in part of that weight.", "The remaining notes are on the crystal's structure and ground state.", "In our tests on oxides, the gap in r²SCAN with a U missed measured ones by 0.5 eV on average, and was about as often too wide as too narrow.", "r²SCAN+U can choose the wrong magnetic order, or give one to a crystal that really has none."], "caution": "The crystal's structure or ground state is in some doubt; see the notes after the results.", "values": {"filled_shells": {"Cr 3d": {"electrons_per_atom": 4.0, "centre_eV": -3.06, "lower_mark_eV": -5.9, "upper_mark_eV": -1.0}, "V 3d": {"electrons_per_atom": 2.9, "centre_eV": -4.51, "lower_mark_eV": -6.0, "upper_mark_eV": -0.8}, "O 2p": {"electrons_per_atom": 4.8, "centre_eV": -4.14, "lower_mark_eV": -5.9, "upper_mark_eV": -2.2}}, "shares_within_0.3_eV_of_the_valence_band_top_percent": {"V 3d": 66, "O 2p": 27, "Cr 3d": 5, "the rest": 2}, "shares_within_0.3_eV_of_the_conduction_band_bottom_percent": {"V 3d": 73, "O 2p": 15, "Cr 3d": 8, "the rest": 4}, "shares_of_the_highest_filled_state_percent": {"V 3d": 67, "O 2p": 29, "Cr 3d": 2, "the rest": 2}, "shares_of_the_lowest_empty_state_percent": {"V 3d": 74, "O 2p": 12, "Cr 3d": 10, "the rest": 5}}, "structure": {"cell": {"a": 5.427, "b": 6.635, "c": 6.921, "alpha": 83.67, "beta": 77.8, "gamma": 71.57}, "sites": [["Cr", "2i", 0.2466, 0.0814, 0.4172], ["V", "2i", 0.2508, 0.611, 0.2872], ["V", "2i", 0.3056, 0.1666, 0.8946], ["O", "2i", 0.0385, 0.6755, 0.1251], ["O", "2i", 0.1415, 0.8076, 0.4648], ["O", "2i", 0.2661, 0.3682, 0.3917], ["O", "2i", 0.2752, 0.0412, 0.1284], ["O", "2i", 0.3663, 0.0349, 0.6695], ["O", "2i", 0.4377, 0.3933, 0.8376]], "relaxed_in": "r²SCAN+U (U = 1 eV on Cr and 1 eV on V)", "starting_structure": "a calculated one from the Alexandria database"}, "ground_state": {"method": "r²SCAN+U", "program": "our DFT code", "energy_above_hull_meV_per_atom": 58, "magnetic_order": "antiferromagnetic"}, "notes_on_the_results": {"notes": ["The remaining notes are on the crystal's structure and ground state.", "Another structure of this formula, one built by analogy with a form of CrTa₂O₆, in space group Pc, lies 28 meV per atom below the crystal.", "The electrons with a U may settle in several states, and this is the lowest that a search found in this cell."]}, "run_times": {"this_property": ["Our DFT code, r²SCAN+U single point with density of states (36 atoms, 60 k-points, 440-point k-mesh for the density of states, spin-polarised): 4.1 min on 16 vCPUs (Intel Xeon)."]}}